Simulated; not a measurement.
{"formula": "CaScNi2Ga", "space_group": "Imm2", "property": "plasma frequency and Fermi velocity", "method": {"name": "r²SCAN", "program": "The DFT code and BoltzTraP2 26.3.1", "known_error": "In our tests on 28 metals, its plasma frequencies missed the measured ones by 13% in the median and were mostly too high, most of all in the magnets Fe and FeSn, at 1.7 and 2.6 times the measured."}, "notes": ["BoltzTraP2 interpolated the bands from 965 irreducible k-points. The sums over the Fermi surface are at 300 K, without spin–orbit coupling. The plasma frequency is Drude's, unscreened. All electrons are taken to have one mean free path λ, which isn't calculated. Correlations that make electrons heavier are left out."], "values": {"plasma_frequency_eV": 4.08, "rms_fermi_velocity_1e5_m_per_s": 3.89, "resistivity_times_mean_free_path_1e-16_ohm_m2": 13.0, "lowest_plasma_frequency_eV": 2.65, "highest_plasma_frequency_eV": 5.65, "resistivity_times_mean_free_path_along_best_axis_1e-16_ohm_m2": 7.93, "resistivity_times_mean_free_path_along_worst_axis_1e-16_ohm_m2": 24.8}, "structure": {"cell": {"a": 4.01, "b": 5.209, "c": 8.299}, "sites": [["Ca", "2a", 0, 0, 0], ["Sc", "2a", 0, 0, 0.3907], ["Ni", "4d", 0, 0.2639, 0.7075], ["Ga", "2b", 0, 0.5, 0.1996]], "relaxed_in": "r²SCAN", "starting_structure": "a calculated one from the Open Quantum Materials Database"}, "ground_state": {"method": "r²SCAN", "program": "dft", "energy_above_hull_meV_per_atom": 107, "magnetic_order": "none"}, "notes_on_the_results": {"notes": ["The plasma frequency is 5.65 eV along a, 3.32 along c and 2.65 along b, with a root mean square of 4.08. On their own k-mesh, these sums have 0.73 states per eV and atom at the Fermi level.", "The resistivity times λ is 7.93 × 10⁻¹⁶ Ω m² along a, 15.4 along c and 24.8 along b, with a harmonic mean of 13.0."]}, "run_times": {"this_property": ["r²SCAN single point with band energies, 4 runs (5 atoms, 576 k-points): from 25 s (bands at 152 k-points) to 34 s (bands at 320 k-points) on 4 vCPUs (AMD EPYC), summing to 2.0 min.", "r²SCAN single point with band energies (5 atoms, 576 k-points, bands at 965 k-points): 12 s on 16 vCPUs (AMD EPYC).", "BoltzTraP2, band interpolation and Boltzmann transport, 3 runs (5 atoms, 4 bands): from 4 s (152 irreducible k-points) to 9 s (965 irreducible k-points) on 4 vCPUs (AMD EPYC), summing to 17 s.", "Together these used 12 vCPU-minutes."]}}